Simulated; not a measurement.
{"formula": "Rb3Na2AuP2", "space_group": "P6_3/mmc", "property": "relaxed structure and formation energy", "method": {"name": "r²SCAN+rVV10", "program": "dft"}, "notes": ["A learned potential took the relaxation's first steps, and DFT finished it. No distortion of lower symmetry was looked for, except any that an order of spins or orbitals brings, so the crystal may be unstable against one.", "The values with spin–orbit coupling rest on a further run, with no atom moved. All the others leave it out.", "The hull is built from a list of measured and predicted phases of these elements, in the same method. Most of those were relaxed by a learned potential and then loosely by DFT, which in a few left the potential's cell as it was.", "In our tests the cohesive energies of 22 transition metals missed by 0.4 eV per atom on average, and a compound carries its elements' errors in proportion.", "A label such as Rb1 counts that element's sites, in the structure's order.", "The formation energy is relative to bcc Rb, bcc Na, fcc Au and black P (measured enthalpies usually start from red P or else from white P, which lies higher).", "Our list of phases has no other structure of this formula, so none was compared."], "caution": "Some of these results are doubtful; see the notes after them.", "structure": {"cell": {"a": 5.41, "c": 19.445}, "sites": [["Rb", "2c", "1/3", "2/3", 0.25], ["Rb", "4f", "1/3", "2/3", 0.0496], ["Na", "4e", 0, 0, 0.1469], ["Au", "2d", "1/3", "2/3", 0.75], ["P", "4f", "1/3", "2/3", 0.6276]], "relaxed_in": "r²SCAN+rVV10", "before_relaxation": {"source": "a calculated one, made by putting other elements into a structure from the Materials Project or the Crystallography Open Database and relaxing it with the learned potential PET-OMat", "space_group": "P6_3/mmc", "cell": {"a": 5.522, "c": 19.634}, "sites": [["Rb", "2c", "1/3", "2/3", 0.25], ["Rb", "4f", "1/3", "2/3", 0.0514], ["Na", "4e", 0, 0, 0.1465], ["Au", "2d", "1/3", "2/3", 0.75], ["P", "4f", "1/3", "2/3", 0.6278]]}}, "values": {"formation_energy_eV_per_atom": -0.451, "energy_above_hull_meV_per_atom": 40, "cohesive_energy_eV_per_atom": 2.41, "band_gap_eV": 0.73, "gap_is_direct": true, "least_direct_gap_eV": 0.73, "density_g_per_cm3": 3.78, "volume_Å3_per_atom": 30.81, "magnetic_order": "none", "formation_energy_with_spin_orbit_eV_per_atom": -0.451, "band_gap_with_spin_orbit_eV": 0.66, "least_direct_gap_with_spin_orbit_eV": 0.66, "dimensions_of_bonding": 3, "is_polar": false, "nearest_neighbours_Å": {"Au–P": 2.38, "Rb–Au": 3.12, "Na–P": 3.15, "Rb–P": 3.45}, "neighbours": {"Rb1": "3 Au at 3.12 Å, 6 Na at 3.71 Å and 2 Rb at 3.90 Å", "Rb2": "4 P (1 at 3.45 and 3 at 3.47 Å), 3 Na at 3.65 Å and 4 Rb (3 at 3.67 and 1 at 3.90 Å) [RbP₄ tetrahedron, angles 102 to 116°]", "Na": "3 P at 3.15 Å, 6 Rb (3 at 3.65 and 3 at 3.71 Å) and 3 Au at 3.71 Å", "Au": "2 P at 2.38 Å (180° apart) and 3 Rb at 3.12 Å", "P": "1 Au at 2.38 Å, 3 Na at 3.15 Å and 4 Rb (1 at 3.45 and 3 at 3.47 Å) [PAuNa₃Rb₄ cube]"}, "lowest_mixture_of_other_formulas": [{"formula": "Na3P", "space_group": "P6_3/mmc", "share_of_atoms": 0.333, "formation_energy_eV_per_atom": -0.464, "structure_is_from": "the Materials Project"}, {"formula": "Rb5AuP2", "space_group": "P6_3/mmc", "share_of_atoms": 0.333, "formation_energy_eV_per_atom": -0.451, "structure_is_by_analogy": true}, {"formula": "Rb2AuP", "space_group": "Cmcm", "share_of_atoms": 0.333, "formation_energy_eV_per_atom": -0.556, "structure_is_by_analogy": true}], "energy_above_that_mixture_meV_per_atom": 40}, "notes_on_the_results": {"notes": ["Through its 3 P, Na shares corners with 6 Na (Na–P–Na 119°). That count leaves out Rb and Au.", "No moments survive from a start with parallel spins.", "The band gap is direct, at Γ.", "At its size, the gap in r²SCAN+rVV10 is typically 20 to 40% too narrow, by our tests, and can be under half the real one."], "on_the_method": {"known_error": "On compounds with a large volume per atom in our tests, it missed measured formation enthalpies by 0.06 eV per atom and volumes by 1.7% on average. Its competing phases and elements may have used any of our builds. Put on one zero, their energies agreed within 0.13 meV per atom in nine of ten, but about one magnetic run in fifty ended in another state."}}, "run_times": {"relaxation_and_ground_state": ["The learned potential PET-MAD, first guess at the structure, which DFT may not use (16 atoms): 11 s on 4 vCPUs (Intel Xeon).", "r²SCAN+rVV10 single point, 4 runs (16 atoms): from 15 s (50 k-points) to 28 s (96 k-points) on 4 vCPUs (Intel Xeon), summing to 91 s.", "r²SCAN+rVV10 relaxation (16 atoms, 54 k-points, 5 steps): 17 s on 16 vCPUs (Intel Xeon).", "r²SCAN+rVV10 single point with band energies (16 atoms, 72 k-points, bands at 46 k-points): 6 s on 16 vCPUs (AMD EPYC).", "r²SCAN+rVV10 single point with band energies (16 atoms, 72 k-points, bands at 3 k-points): 20 s on 4 vCPUs (Intel Xeon).", "r²SCAN+rVV10+SOC single point with band energies (16 atoms, 50 k-points, bands at 8 k-points): 8 s on 16 vCPUs (AMD EPYC).", "Together these used 16 vCPU-minutes."]}}